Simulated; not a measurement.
{"formula": "AgCuZnGeTe4", "space_group": "I-4", "property": "Bader charges", "method": {"name": "r²SCAN+rVV10, with Bader's analysis of the density", "program": "our DFT code", "known_error": "In our tests on over 100 crystals, our DFT code's and VASP's mean charges of an element differed by 0.01 e in the median, and by about 0.3 e at most, in perchlorates, where our DFT code's match a calculation with all the electrons."}, "notes": ["A Bader charge is not an oxidation state: in a salt it's usually smaller, and in an alloy it also counts how the atoms share the space.", "Our own script averages the atoms' charges, and gives any maximum of the density on a bond between two like atoms of a non-metal or metalloid to those atoms.", "Electrons between the atoms, as in an electride, count as an atom's unless the density has a maximum there.", "The values leave out spin–orbit coupling.", "The remaining notes are on the crystal's structure and ground state.", "r²SCAN+rVV10 puts Cu's and Ag's filled d levels too high, so such a compound's gap is typically 0.6 to 1.1 eV too narrow, and can close."], "structure": {"cell": {"a": 6.098, "c": 12.204}, "sites": [["Ag", "2a", 0, 0, 0], ["Cu", "2b", 0, 0, 0.5], ["Zn", "2c", 0, 0.5, 0.25], ["Ge", "2d", 0, 0.5, 0.75], ["Te", "8g", 0.2345, 0.2393, 0.6236]], "relaxed_in": "r²SCAN+rVV10", "starting_structure": "a calculated one from the Open Quantum Materials Database"}, "values": {"mean_charges_e": {"Ag": 0.09, "Cu": 0.21, "Zn": 0.58, "Ge": 0.45, "Te": -0.33}, "mean_basin_volumes_Å3": {"Ag": 24.3, "Cu": 16.7, "Zn": 17.5, "Ge": 21.2, "Te": 36.8}}, "ground_state": {"method": "r²SCAN+rVV10", "program": "our DFT code", "energy_above_hull_meV_per_atom": 25, "magnetic_order": "none"}, "run_times": {"this_property": ["Our DFT code, r²SCAN+rVV10 single point with Bader charges (8 atoms, 432 k-points): 16 s on 16 vCPUs (Intel Xeon)."]}}